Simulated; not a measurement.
{"formula": "La3Pt8Ge3", "space_group": "C2/m", "property": "relaxed structure and formation energy", "method": {"name": "r²SCAN", "program": "our DFT code", "known_error": "On alloys and other crystals with few anions or none in our tests, it missed measured formation enthalpies by 0.05 eV per atom and volumes by 1.5% on average. Its competing phases and elements may have used any of our builds. Put on one zero, their energies agreed within 0.13 meV per atom in nine of ten, but about one magnetic run in fifty ended in another state."}, "notes": ["A learned potential took the relaxation's first steps, and DFT finished it. No distortion of lower symmetry was looked for, except any that an order of spins or orbitals brings, so the crystal may be unstable against one.", "The values with spin–orbit coupling rest on a further run, with no atom moved. All the others leave it out. In our tests on six compounds, our DFT code and VASP differed by 0.01 eV per atom on average in the coupling's effect on the formation energy.", "The hull is built from a list of measured and predicted phases of these elements, in the same method. Most of those were relaxed by a learned potential and then loosely by DFT, which in a few left the potential's cell as it was.", "In our tests the cohesive energies of 22 transition metals missed by 0.4 eV per atom on average, and a compound carries its elements' errors in proportion.", "The states at the Fermi level are averaged over about 0.1 eV.", "A label such as La1 counts that element's sites, in the structure's order.", "The formation energy is relative to double hcp La, fcc Pt and diamond Ge.", "Our list of phases has no other structure of this formula, so none was compared."], "structure": {"cell": {"a": 16.408, "b": 4.367, "c": 8.976, "beta": 121.82}, "sites": [["La", "2a", 0, 0, 0], ["La", "4i", 0.2928, 0, 0.3336], ["Pt", "4i", 0.1082, 0, 0.3842], ["Pt", "4i", 0.1376, 0, 0.8425], ["Pt", "4i", 0.3562, 0, 0.7555], ["Pt", "4i", 0.4909, 0, 0.3107], ["Ge", "2c", 0, 0, 0.5], ["Ge", "4i", 0.3265, 0, 0.9963]], "relaxed_in": "r²SCAN", "before_relaxation": {"source": "a calculated one from the Alexandria database", "space_group": "C2/m", "cell": {"a": 16.437, "b": 4.417, "c": 9.029, "beta": 122.35}, "sites": [["La", "2a", 0, 0, 0], ["La", "4i", 0.2935, 0, 0.3297], ["Pt", "4i", 0.1127, 0, 0.3901], ["Pt", "4i", 0.1366, 0, 0.8427], ["Pt", "4i", 0.353, 0, 0.7506], ["Pt", "4i", 0.4933, 0, 0.3098], ["Ge", "2c", 0, 0, 0.5], ["Ge", "4i", 0.3272, 0, 0.9958]]}}, "values": {"formation_energy_eV_per_atom": -0.996, "energy_above_hull_meV_per_atom": 44, "cohesive_energy_eV_per_atom": 5.92, "band_gap_eV": 0.0, "states_at_fermi_level_per_eV_per_atom": 0.4, "unenhanced_sommerfeld_coefficient_mJ_per_K2_per_mol_of_atoms": 0.94, "density_g_per_cm3": 13.34, "volume_Å3_per_atom": 19.52, "magnetic_order": "none", "formation_energy_with_spin_orbit_eV_per_atom": -0.962, "band_gap_with_spin_orbit_eV": 0.0, "states_at_fermi_level_with_spin_orbit_per_eV_per_atom": 0.4, "dimensions_of_bonding": 3, "is_polar": false, "nearest_neighbours_Å": {"Pt–Ge": 2.45, "La–Pt": 2.93}, "neighbours": {"La1": "12 Pt at 2.93 to 3.61 Å and 4 Ge at 3.57 Å", "La2": "10 Pt at 3.05 to 3.36 Å and 3 Ge (1 at 3.35 and 2 at 3.36 Å) [2 more Ge at 3.63 Å]", "Pt1": "1 Ge at 2.49 Å, 4 Pt (2 at 2.73 and 2 at 2.75 Å) and 4 La (1 at 2.93, 2 at 3.08 and 1 at 3.29 Å)", "Pt2": "4 Ge (2 at 2.51, 1 at 2.65 and 1 at 2.69 Å), 2 Pt at 2.84 Å and 3 La (1 at 3.23 and 2 at 3.24 Å)", "Pt3": "1 Ge at 2.45 Å, 3 Pt (2 at 2.73 and 1 at 2.87 Å) and 5 La (2 at 3.05, 2 at 3.11 and 1 at 3.36 Å)", "Pt4": "3 Ge (1 at 2.69 and 2 at 2.72 Å), 6 Pt (5 at 2.75 to 2.87 and 1 at 3.25 Å) and 4 La (1 at 3.29, 1 at 3.36 and 2 at 3.61 Å)", "Ge1": "8 Pt (2 at 2.49, 2 at 2.69 and 4 at 2.72 Å)", "Ge2": "5 Pt at 2.45 to 2.69 Å, 5 La (1 at 3.35, 2 at 3.36 and 2 at 3.57 Å) and 2 Ge at 3.35 Å"}, "lowest_mixture_of_other_formulas": [{"formula": "LaPt3Ge", "space_group": "P4mm", "share_of_atoms": 0.655, "formation_energy_eV_per_atom": -1.016, "structure_is_by_analogy": true}, {"formula": "LaPt2Ge2", "space_group": "P2_1/c", "share_of_atoms": 0.208, "formation_energy_eV_per_atom": -1.045, "structure_is_from": "the Materials Project"}, {"formula": "La7Pt16", "space_group": "I-42m", "share_of_atoms": 0.137, "formation_energy_eV_per_atom": -1.148, "structure_is_by_analogy": true}], "energy_above_that_mixture_meV_per_atom": 44}, "notes_on_the_results": {"notes": ["The relaxed crystal is itself among the listed phases, one from Alexandria.", "No lower state came from starting with parallel spins."]}, "run_times": {"relaxation_and_ground_state": ["The learned potential PET-MAD, first guess at the structure, which DFT may not use (14 atoms): 13 s on 4 vCPUs (Intel Xeon).", "Our DFT code, r²SCAN single point, 2 runs (14 atoms): 23 s (135 k-points, light settings) and 28 s (40 k-points, spin-polarised) on 4 vCPUs (Intel Xeon).", "Our DFT code, r²SCAN single point, 3 runs (14 atoms): from 13 s to 24 s (both of those: 135 k-points, spin-polarised, light settings) on 16 vCPUs (Intel Xeon), summing to 54 s.", "Our DFT code, r²SCAN relaxation (14 atoms, 144 k-points, 8 steps): 33 s on 16 vCPUs (Intel Xeon).", "Our DFT code, r²SCAN single point with band energies (14 atoms, 189 k-points, bands at 270 k-points): 17 s on 16 vCPUs (AMD EPYC).", "Our DFT code, r²SCAN single point with density of states (14 atoms, 108 k-points, 864-point k-mesh for the density of states): 21 s on 16 vCPUs (Intel Xeon).", "Our DFT code, r²SCAN+SOC single point with density of states (14 atoms, 108 k-points, 864-point k-mesh for the density of states): 78 s on 16 vCPUs (Intel Xeon).", "Together these used 58 vCPU-minutes."]}}